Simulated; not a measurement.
{"formula": "BaSb", "space_group": "P-62m", "property": "Seebeck coefficient against doping and temperature", "of": {"carriers": "holes"}, "method": {"name": "Boltzmann equation at a constant relaxation time, on r²SCAN's bands with spin–orbit coupling and without rVV10", "program": "The DFT code and BoltzTraP2 26.3.1", "known_error": "In our tests on 18 doped crystals with gaps under 1 eV in r²SCAN, it missed 76 measured coefficients by 24 μV/K in the median, and nine in ten by under 100. Our checks add no k-points between the lines that a note describes, so a value can occasionally be off by several times what they show, above all where many bands cross near an edge, as in a supercell."}, "notes": ["The undoped values hang on the gap, and the coefficient above all on the assumption that electrons and holes have the same relaxation time. At 300 K they hold only for a perfect crystal, since a real one's defects can outnumber so few carriers.", "Each mass is that of one parabolic band with as many holes and the same conductivity or Seebeck coefficient. Those are of the holes alone, and count the undoped crystal's own among them.", "The values without an axis are for grains of all orientations side by side.", "While one sign of carrier conducts, the coefficient depends on how the relaxation time changes with energy, and not on its length. The second set of values has scattering in proportion to the density of states, which in doped crystals missed measurements by more, nearly always falling short, and sometimes had the wrong sign.", "The highest power factor is sought among the dopings of 10¹⁷ to 10²¹ per cm³ that give the coefficient the carriers' own sign, and leave the Fermi level within 0.5 eV of the gap.", "Doping only moves the Fermi level in the static crystal's bands, which is crude at 10²¹ per cm³. Phonon drag and polarons are left out, and whether the crystal can be so doped or so heated isn't calculated.", "The remaining notes are on the crystal's structure and ground state.", "With spin–orbit coupling a gap in r²SCAN+rVV10 is usually too narrow, so it needn't be nearer the real one than the gap without."], "caution": "Some of these results are doubtful; see the notes after them.", "structure": {"cell": {"a": 9.282, "c": 6.895}, "sites": [["Ba", "3f", 0.3137, 0, 0], ["Ba", "3g", 0.6482, 0, 0.5], ["Sb", "2e", 0, 0, 0.2925], ["Sb", "4h", "1/3", "2/3", 0.2125]], "relaxed_in": "r²SCAN+rVV10", "starting_structure": "a calculated one from the Open Quantum Materials Database"}, "values": {"net_doping_per_cm3": [1e+18, 1e+19, 1e+20, 1e+21], "seebeck_coefficient_microvolt_per_K": {"300 K": [423, 239, 87, 22], "600 K": [-190, 198, 155, 54], "900 K": [-230, -162, 162, 85]}, "seebeck_coefficient_with_scattering_by_density_of_states_microvolt_per_K": {"300 K": [367, 185, 40, -38], "600 K": [-146, 151, 87, -39], "900 K": [-160, -112, 90, -18]}, "seebeck_coefficient_by_axis_microvolt_per_K": {"a": {"300 K": [427, 237, 84, 6], "600 K": [252, 306, 149, 32], "900 K": [191, 229, 197, 63]}, "c": {"300 K": [419, 241, 89, 32], "600 K": [-297, 120, 160, 68], "900 K": [-296, -251, 136, 100]}}, "conductivity_over_relaxation_time_1e18_per_ohm_m_s": {"300 K": [0.044, 0.43, 3.6, 16], "600 K": [0.33, 0.43, 3.1, 14], "900 K": [1.7, 1.5, 2.5, 12]}, "conductivity_over_relaxation_time_by_axis_1e18_per_ohm_m_s": {"a": {"300 K": [0.032, 0.31, 2.6, 9.6], "600 K": [0.097, 0.27, 2.2, 8.5], "900 K": [0.35, 0.42, 1.6, 7.2]}, "c": {"300 K": [0.068, 0.66, 5.7, 28], "600 K": [0.79, 0.76, 4.9, 26], "900 K": [4.5, 3.7, 4.4, 22]}}, "undoped_seebeck_coefficient_microvolt_per_K": {"300 K": -334, "600 K": -248, "900 K": -236}, "undoped_seebeck_coefficient_with_scattering_by_density_of_states_microvolt_per_K": {"300 K": -324, "600 K": -191, "900 K": -165}, "undoped_seebeck_coefficient_by_axis_microvolt_per_K": {"a": {"300 K": 249, "600 K": 207, "900 K": 186}, "c": {"300 K": -470, "600 K": -336, "900 K": -299}}, "undoped_conductivity_over_relaxation_time_1e18_per_ohm_m_s": {"300 K": 0.0076, "600 K": 0.36, "900 K": 1.8}, "undoped_conductivity_over_relaxation_time_by_axis_1e18_per_ohm_m_s": {"a": {"300 K": 0.0021, "600 K": 0.087, "900 K": 0.34}, "c": {"300 K": 0.018, "600 K": 0.9, "900 K": 4.6}}, "undoped_carriers_of_each_sign_per_cm3": {"300 K": 4.5e+16, "600 K": 2.5e+18, "900 K": 1.4e+19}, "fermi_level_below_the_valence_band_top_eV": {"300 K": [-0.06, 0.0, 0.11, 0.34], "600 K": [-0.13, -0.07, 0.08, 0.31], "900 K": [-0.14, -0.12, 0.02, 0.27]}, "conductivity_mass_in_electron_masses": {"300 K": [0.64, 0.66, 0.77, 1.8], "600 K": [0.79, 0.8, 0.92, 2.0], "900 K": [1.1, 1.1, 1.2, 2.3]}, "seebeck_mass_in_electron_masses": {"300 K": [0.61, 0.62, 0.66, 0.72], "600 K": [0.66, 0.67, 0.7, 0.91], "900 K": [0.76, 0.76, 0.79, 1.0]}, "highest_power_factor_over_relaxation_time_1e10_W_per_m_K2_s": {"300 K": 3.1, "600 K": 7.5, "900 K": 11}, "doping_at_that_power_factor_per_cm3": {"300 K": 4e+19, "600 K": 1e+20, "900 K": 3e+20}, "seebeck_coefficient_at_that_power_factor_microvolt_per_K": {"300 K": 138, "600 K": 146, "900 K": 131}, "gap_of_these_bands_eV": 0.29}, "ground_state": {"method": "r²SCAN+rVV10", "program": "dft", "energy_above_hull_meV_per_atom": 2, "magnetic_order": "none"}, "notes_on_the_results": {"notes": ["The undoped crystal's own electrons and holes change the coefficient by 10 μV/K or more up to 10¹⁹ per cm³ at 600 K and up to 10²⁰ at 900 K, and the second set's often at heavier doping and lower temperature too. Those values, of which some even have their sign reversed, hang on the gap, and on giving electrons and holes the same relaxation time. r²SCAN usually makes a gap too narrow. HSE06 gives these bands a gap of 0.50 eV.", "The bands have a gap of 0.29 eV, against a gap of 0.45 eV without spin–orbit coupling.", "Within 0.3 eV of their top, the valence bands have maxima at Γ (one valley).", "The sums count the calculated bands' states within 1.2 eV of the band edges, with BoltzTraP2's limit on the Fermi function's argument (fd._FD_XMAX) set to 60. For the second set, our script finds the mean squared velocity at each energy in bins of 0.005 meV, on up to eight randomly shifted k-meshes.", "BoltzTraP2 interpolated the bands from 291 k-points that symmetry leaves distinct, and misses further points near the edges by about 1 meV. The crystal's lattice planes lie up to 8.0 Å apart, so each k-point near a band edge was put on a line of 16 across the zone, at right angles to those planes. As a check, the sums were repeated with lines of half as many, and on a coarser mesh of the interpolated bands, each time with other random shifts. That changes the given tables of Seebeck coefficients and conductivities by 5% or less, with a coefficient's size taken as at least 86 μV/K and at most 500.", "The remaining notes are on the crystal's structure and ground state.", "In r²SCAN+rVV10, a gap as narrow as this crystal's is often half the real one, or less."]}, "run_times": {"this_property": ["r²SCAN single point, 2 runs (12 atoms): 19 s (36 k-points) and 37 s (96 k-points) on 4 vCPUs (AMD EPYC).", "r²SCAN single point with band energies (12 atoms, 80 k-points, bands at 35 k-points): 18 s on 16 vCPUs (AMD EPYC).", "r²SCAN single point with band energies (12 atoms, 80 k-points, bands at 6 k-points): 32 s on 4 vCPUs (AMD EPYC).", "r²SCAN+SOC single point with band energies, 4 runs (12 atoms, 80 k-points): from 32 s (bands at 16 k-points) to 93 s (bands at 66 k-points) on 16 vCPUs (AMD EPYC), summing to 4.5 min.", "r²SCAN+SOC single point with band energies (12 atoms, 80 k-points, bands at 153 k-points): 6.2 min on 16 vCPUs (Intel Xeon).", "BoltzTraP2, band interpolation and Boltzmann transport, 3 runs (12 atoms, 18 bands): from 37 s (245 irreducible k-points) to 47 s (291 irreducible k-points) on 4 vCPUs (Intel Xeon), summing to 2.0 min.", "BoltzTraP2, band interpolation and search for valleys (12 atoms, 18 bands, 144 irreducible k-points): 7 s on 4 vCPUs (AMD EPYC).", "Together these used 3.2 vCPU-hours."]}}